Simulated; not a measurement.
{"step": "cyclo[CH2CH2CH2CH2CH2]* → cyclo[CH2CH2CH2CH2CH]* + H*", "face": "C54-TiSi₂(131)", "about": "Part of a network of reactions for the thermal atomic layer deposition of TiSi2 on itself. The slab was cut from the crystal at rev-vdW-DF2's lattice (a = 4.805, b = 8.267, c = 8.541 Å), and is 7.5 Å thick, with its lowest 50% of atoms held and Si and Ti outermost. In rev-vdW-DF2 its surface energy is 10% above that of the lowest face that was tried, (111), at chemical potentials midway between those of the film's equilibria with its two neighbouring solids. In rev-vdW-DF2's tests of this slab with Cl, CO and an adatom, a finer k-mesh than the energies' moved an energy of adsorption by up to 0.01 eV (0.8%), a wider cell (where the site was the same) by 0.008 eV (0.5%), and more held layers by 0.01 eV (0.7%), where the percentages are of those energies' mean size. By rev-vdW-DF2's static energies this ending would take up more Si even at the film's Si-poor limit, so a lone fragment here binds to a face that would probably be partly covered. The film is taken to be this form of the crystal, though it may grow in another, or be amorphous.", "method": "Plane-wave PAW DFT in our DFT code. rev-vdW-DF2 made the structures and vibrations, from starts that learned potentials proposed, and r²SCAN+rVV10, optB88-vdW and RPBE are single points on those structures. optB88-vdW is close kin to rev-vdW-DF2, so their agreement shows little, and RPBE has no dispersion, so it binds large fragments too weakly. A star marks what is adsorbed. Each fragment is alone in its cell on a clean face, where a film that grows is crowded and rough. Energies are electronic, with no zero-point energy unless they say so. The slab is Ti24Si48, with its lowest 36 atoms held, in a cell of 1.11 nm² by 25 Å, with a dipole correction. Its k-mesh is 2×2 shifted for structures and 3×3 shifted for energies, which are extrapolated from a Gaussian smearing of 0.2 eV. Each energy had a search for lower electronic states. rev-vdW-DF2's also tested for a magnet, and the other methods have spin only where it found one. Wavenumbers are with the slab held still, so by the reduced mass the stretch of a bond to one of its atoms is too low, by up to about half where that atom is much the lighter. Reactants and products are each at their lowest found, and apart, from runs that aren't among those timed here. Free molecules and solids were relaxed in rev-vdW-DF2 too, in cells and meshes of their own, and each method has one cutoff for them and the slab. Atoms count as bonded within 1.22 times the sum of their covalent radii plus 0.1 Å, and hollows of different stacking aren't told apart.", "search": "The learned potential PET-MAD began 18 scans and 40 guesses with the bonds half made, and refined the lowest, which it also tried at 24 other places. Another learned potential climbed from 32 copies of the lowest tops. DFT tried 5 of the lowest paths, and a lower one may exist. Moves between sites and conformers are taken to be faster than the step. One calculator jumped between all these structures, which is the likely cause of any warning on its trajectory's energy.", "known_errors": ["Against 15 barriers of small molecules on Ru, Rh, Ir and NiAl, derived from measurements (three are those of functionals that match molecular beams, one of them RPBE), the mean absolute error was 0.41 eV (46% of the mean size) in rev-vdW-DF2, 0.50 (55%) in r²SCAN+rVV10, 0.35 (39%) in optB88-vdW and 0.16 (18%) in RPBE. On average rev-vdW-DF2 put the 7 from the gas 0.56 eV (77%) too low, the 5 splittings on the surface 0.29 eV (31%) too low and the 3 recombinations 0.28 eV (22%) too high. In rev-vdW-DF2, 29 differences between them of over 0.2 eV (0.87 on average) were 58% off, and 86% had the right sign. So rev-vdW-DF2 missed our pass mark (0.2 eV and 25%, with differences under 50% off and 85% right in sign). RPBE met it. Trends between faces are barely tested. No measured case had a halogen, a precursor or a large ligand, or was on Mo or a silicide.", "A random 162 steps were searched again on PET-MAD alone, about three times as hard and from another seed. In rev-vdW-DF2 its top was over 0.1 eV lower (about 14% of a typical barrier) in 24, and that much higher in 11. Only 10 of the lower ones were converged saddles that lead to the products, and those were at most 0.5 eV lower.", "As a test of the program alone, VASP made r²SCAN+rVV10 single points on the same structures for 1099 steps of smaller fragments without spin. Its barriers differed from our DFT code's by a mean 0.004 eV (0.6% of their mean size), and by at most 0.03."], "outcome": "The top is a saddle that was converged on DFT's forces, with a negative curvature along its mode. DFT relaxations from its two sides gave the structures before and after it. Those could stop at 0.05 eV/Å, so either may be a shelf and no true minimum.", "top_above_the_reactants_eV": {"rev-vdW-DF2": 0.73, "r²SCAN+rVV10": 0.78, "optB88-vdW": 0.77, "RPBE": 0.94, "range": "0.21 eV, 26% of their mean size (0.05 eV without RPBE)"}, "top_above_the_free_molecule_eV": {"rev-vdW-DF2": -0.06, "r²SCAN+rVV10": -0.07, "optB88-vdW": -0.07, "RPBE": 1.04, "range": "1.11 eV, 358% of their mean size (0.01 eV without RPBE)", "signs": "differ, but only by RPBE's"}, "reaction_energy_eV": {"rev-vdW-DF2": 0.12, "r²SCAN+rVV10": 0.14, "optB88-vdW": 0.17, "RPBE": 0.54, "range": "0.42 eV, 173% of their mean size (0.05 eV without RPBE)", "signs": "agree"}, "rates": {"about": "By transition-state theory, at kT/h over the highest in free energy of the top and the two sides, with no tunnelling, diffusion or count of equivalent paths. Where two fragments meet, a constant is per site, and is to be multiplied by both coverages. The adsorbate's atoms vibrate harmonically on a rigid slab, with imaginary modes and those under 50 cm⁻¹ raised to that, which understates the entropy of what is loosely bound.", "°C": [200, 300, 400], "forward": {"rev-vdW-DF2_zero_point_change_to_the_top_eV": -0.18, "rev-vdW-DF2_prefactor_over_the_top_at_300_°C_per_s": "8.7e+11", "log10_rate_constant_per_s": {"rev-vdW-DF2": [6.0, 7.1, 7.8], "r²SCAN+rVV10": [5.5, 6.6, 7.4], "optB88-vdW": [5.6, 6.8, 7.6], "RPBE": [3.8, 5.3, 6.3], "range": [2.2, 1.8, 1.5], "range_without_RPBE": [0.5, 0.5, 0.4]}}, "backward": {"rev-vdW-DF2_zero_point_change_to_the_top_eV": -0.03, "rev-vdW-DF2_prefactor_over_the_top_at_300_°C_per_s": "2.7e+13", "log10_rate_constant_per_s": {"rev-vdW-DF2": [7.2, 8.4, 9.2], "r²SCAN+rVV10": [6.9, 8.1, 8.9], "optB88-vdW": [7.3, 8.5, 9.2], "RPBE": [9.5, 10.2, 10.8], "range": [2.6, 2.1, 1.9], "range_without_RPBE": [0.4, 0.4, 0.3]}}, "from_the_gas": {"about": "Of an ideal gas that is trapped at every collision, and then either leaves or takes this step, on 15 sites a nm².", "collisions_per_site_and_s_at_10_Pa": [9600.0, 8800.0, 8100.0], "log10_chance_per_collision": {"rev-vdW-DF2": [-2.9, -3.2, -3.3], "r²SCAN+rVV10": [-2.8, -3.1, -3.3], "optB88-vdW": [-2.8, -3.1, -3.3], "RPBE": [-14.6, -12.8, -11.5], "range": [11.8, 9.7, 8.2], "range_without_RPBE": [0.1, 0.1, 0.0]}}}, "in_rev-vdW-DF2": {"apart": {"cyclo[CH2CH2CH2CH2CH2]*": "C to 1 Ti (×2); H to 1 Ti (×2)", "cyclo[CH2CH2CH2CH2CH]*": "C to 1 Si; H to 1 Ti (×2)", "H*": "H to 2 Ti"}, "along_the_path": {"before": {"eV_against_the_top_on_the_structures_mesh": -0.75, "parting_C1–H2_Å": 1.13, "bonded": "C to 1 Ti (×2); H to 1 Ti (×2)"}, "top": {"eV_against_the_top_on_the_structures_mesh": 0.0, "parting_C1–H2_Å": 1.82, "bonded": "C to 1 Ti (×2); H to 1 Si and 1 Ti; H to 1 Ti"}, "after": {"eV_against_the_top_on_the_structures_mesh": -0.25, "parting_C1–H2_Å": 2.67, "bonded": "C to 2 Ti; H to 1 Si and 1 Ti; C to 1 Ti; H to 1 Ti"}}, "at_the_top": {"bonds_to_the_slab_Å": {"C1–Ti(s)": [2.28], "H2–Si(s)": [1.69], "H2–Ti(s)": [1.86], "C13–Ti(s)": [2.49], "H15–Ti(s)": [1.99]}, "own_bonds_Å": {"C1–C4": 1.53, "C4–C7": 1.53, "C7–C10": 1.53, "C1–C13": 1.51, "C10–C13": 1.54, "C13–H15": 1.16}, "bader_charge_e": -0.71, "bader_charges_e": {"C1": -0.25, "C4": 0.04, "C7": 0.04, "C10": 0.04, "C13": -0.06}, "work_function_eV": {"clean": 4.38, "with_it": 4.02}, "d_band_centre_of_the_bonded_atoms_when_clean_eV": 0.95, "largest_move_of_a_slab_atom_Å": 0.16, "wavenumbers_cm-1": "153i 52 65 111 157 242 271 311 542 598 650 754 769 822 847 868 891 909 930 1002 1018 1056 1126 1145 1174 1208 1245 1254 1272 1295 1302 1314 1430 1434 1446 1498 2265 2901 2923 2935 2938 2954 2984 2996 3012", "structure_Å": "C1 0.00 0.00 2.26; H2 -1.12 0.59 0.94; H3 0.17 -1.08 2.28; C4 -1.08 0.52 3.20; H5 -1.01 0.00 4.18; H6 -2.11 0.36 2.83; C7 -0.73 2.01 3.37; H8 -1.09 2.58 2.50; H9 -1.17 2.46 4.27; C10 0.81 2.01 3.39; H11 1.18 1.78 4.40; H12 1.24 2.98 3.10; C13 1.22 0.86 2.45; H14 2.12 0.31 2.77; H15 1.62 1.36 1.47; Ti(s) 0.53 0.46 0.09; Si(s) -2.09 1.56 -0.04"}}, "notes": ["In RPBE the reactant lies above the free molecule at this structure, so that method's rates here mean little.", "No barrier was sought between the gas and its adsorbed state."], "run_times": ["a search for a fragment's poses with the learned potential PET-MAD (87 atoms): 904 s on 16 vCPUs (AMD EPYC).", "a search for a step's saddles with the learned potential PET-MAD (87 atoms): 868 s on 16 vCPUs (Intel Xeon).", "rev-vdW-DF2 search for a saddle and its ends in our DFT code, with the learned potential PET-MAD choosing the steps, 2 runs (87 atoms): 369 to 668 s each on 16 vCPUs (AMD EPYC, Intel Xeon).", "rev-vdW-DF2 relaxation of a slab in our DFT code (72 atoms): 31 s on 16 vCPUs (AMD EPYC).", "rev-vdW-DF2 single point on a slab in our DFT code, with a search for lower electronic states, 3 runs (72 to 87 atoms): 14 to 344 s each on 16 vCPUs (AMD EPYC).", "r²SCAN+rVV10 single point on a slab in our DFT code, with a search for lower electronic states, 2 runs (72 to 87 atoms): 104 to 201 s each on 16 vCPUs (AMD EPYC, Intel Xeon).", "optB88-vdW single point on a slab in our DFT code, with a search for lower electronic states, 2 runs (72 to 87 atoms): 31 to 128 s each on 16 vCPUs (AMD EPYC, Intel Xeon).", "RPBE single point on a slab in our DFT code, with a search for lower electronic states, 2 runs (72 to 87 atoms): 30 to 40 s each on 16 vCPUs (AMD EPYC, Intel Xeon).", "searches for saddles and their ends with a learned potential, and not DFT (87 atoms): 20 s on one shared H100.", "rev-vdW-DF2 force constants of an adsorbate by finite differences in our DFT code, 3 runs (87 atoms): 341 to 499 s each on 16 vCPUs (AMD EPYC)."]}